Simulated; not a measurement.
{"formula": "HfMoFe", "space_group": "Imma", "property": "orbital make-up of the electronic states", "method": {"name": "r²SCAN, with Löwdin's projections of the states", "program": "our DFT code", "known_error": "In our tests on 61 crystals, our DFT code and VASP agreed within 0.05 eV on a centre and 1 point on a share nine times in ten, but another choice of orbitals often changes a share by 10 to 60% of itself, and typically moves a centre by 0.1 eV, or by 0.3 for an early metal's d and 0.7 for a metal's p."}, "notes": ["Our DFT code projects the states on free atoms' orbitals, made orthogonal by Löwdin's method, and our own script averages over energy, so counts and shares are approximate.", "A shell's centre is the mean energy of the middle 80% of its filled states, over all its element's atoms, and its marks are the means around their 10% and 90% points. Its count includes its share of the bonds, so a formally empty shell has one too.", "Energies are from the Fermi level, and states are counted down to −12 eV, or −17 for Hf 5d and Mo 4d. A shell may have gaps between its marks, so its centre is a mean and needn't be a level. Weight in a distant band can pull a mark far out, and the centre too.", "Densities of states are of both spins, and are converged to about 5%, except beside narrow peaks and in dips. Those at the Fermi level are averaged over about 0.1 eV, so beside a steep edge they take in its tail.", "The rest of the states lies in shells that aren't named, such as most elements' outer s, or in no orbital, as between the atoms. Most metals' empty p shells aren't projected on, so their neighbours' counts and shares take in part of that weight.", "These states are calculated without spin–orbit coupling, which would split Hf 5d.", "The remaining notes are on the crystal's structure and ground state.", "r²SCAN puts the magnetic metals Cr, Fe and Co too low in energy beside many of their compounds, so one that has been made can seem unstable, most of all where that element is among its competing phases.", "r²SCAN can give a metal moments that are too large, or that the real one lacks, and can choose the wrong order."], "caution": "The crystal's structure or ground state is in some doubt; see the notes after the results.", "values": {"filled_shells": {"Hf 5d": {"electrons_per_atom": 3.0, "centre_eV": -1.95, "lower_mark_eV": -4.2, "upper_mark_eV": -0.4}, "Mo 4d": {"electrons_per_atom": 5.4, "centre_eV": -2.34, "lower_mark_eV": -4.4, "upper_mark_eV": -0.6}, "Fe 3d": {"electrons_per_atom": 6.7, "centre_eV": -2.57, "lower_mark_eV": -4.2, "upper_mark_eV": -0.8}}, "states_at_the_fermi_level_per_eV_per_atom": 0.68, "mean_states_per_eV_per_atom_in_ranges_from_the_fermi_level": {"−1.5 to 0 eV": 1.12, "−0.3 to 0 eV": 0.85, "0 to 0.3 eV": 0.75, "0 to 1.5 eV": 0.89}, "shares_at_the_fermi_level_percent": {"Mo 4d": 33, "Hf 5d": 27, "Fe 3d": 26, "the rest": 13}, "states_at_the_fermi_level_per_eV_per_atom_of_its_element": {"Hf 5d": 0.55, "Mo 4d": 0.68, "Fe 3d": 0.54}}, "structure": {"cell": {"a": 5.121, "b": 5.162, "c": 7.356}, "sites": [["Hf", "4e", 0, 0.25, 0.6237], ["Mo", "4a", 0, 0, 0], ["Fe", "4c", 0.25, 0.25, 0.25]], "relaxed_in": "r²SCAN", "starting_structure": "a calculated one from the Alexandria database"}, "ground_state": {"method": "r²SCAN", "program": "our DFT code", "energy_above_hull_meV_per_atom": 129, "magnetic_order": "antiferromagnetic"}, "notes_on_the_results": {"notes": ["Within 1.5 eV of the Fermi level the density of states, per eV and atom and averaged over about 0.1 eV, is highest (1.56) at the lower end of that range. Within 1.5 eV of the Fermi level it is lowest (0.68) at the Fermi level.", "The remaining notes are on the crystal's structure and ground state.", "In its magnetic order, a distortion shifts atoms by up to 0.01 Å, which is averaged out in the structure that is given."]}, "run_times": {"this_property": ["Our DFT code, r²SCAN single point with density of states (24 atoms, 140 k-points, 819-point k-mesh for the density of states, spin-polarised): 7.0 min on 16 vCPUs (Intel Xeon)."]}}